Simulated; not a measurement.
{"formula": "RhPt12Cu3", "space_group": "P4/mmm", "property": "orbital make-up of the electronic states", "method": {"name": "r²SCAN, with Löwdin's projections of the states", "program": "our DFT code", "known_error": "In our tests on 61 crystals, our DFT code and VASP agreed within 0.05 eV on a centre and 1 point on a share nine times in ten, but another choice of orbitals often changes a share by 10 to 60% of itself, and typically moves a centre by 0.1 eV, or by 0.3 for an early metal's d and 0.7 for a metal's p."}, "notes": ["Our DFT code projects the states on free atoms' orbitals, made orthogonal by Löwdin's method, and our own script averages over energy, so counts and shares are approximate.", "A shell's centre is the mean energy of the middle 80% of its filled states, over all its element's atoms, and its marks are the means around their 10% and 90% points. Its count includes its share of the bonds, so a formally empty shell has one too.", "Energies are from the Fermi level, and states are counted down to −12 eV. A shell may have gaps between its marks, so its centre is a mean and needn't be a level. Weight in a distant band can pull a mark far out, and the centre too.", "Densities of states are of both spins, and are converged to about 5%, except beside narrow peaks and in dips. Those at the Fermi level are averaged over about 0.1 eV, so beside a steep edge they take in its tail.", "The rest of the states lies in shells that aren't named, such as most elements' outer s, or in no orbital, as between the atoms. Most metals' empty p shells aren't projected on, so their neighbours' counts and shares take in part of that weight.", "These states are calculated without spin–orbit coupling, which would split Pt 5d.", "The remaining notes are on the crystal's structure and ground state.", "The magnetic orders were compared without spin–orbit coupling, which is strong on Rh, and can change which is lowest.", "r²SCAN can give a metal moments that are too large, or that the real one lacks, and can choose the wrong order."], "caution": "The crystal's structure or ground state is in some doubt; see the notes after the results.", "values": {"filled_shells": {"Rh 4d": {"electrons_per_atom": 8.2, "centre_eV": -2.78, "lower_mark_eV": -5.9, "upper_mark_eV": -0.4}, "Pt 5d": {"electrons_per_atom": 9.0, "centre_eV": -3.48, "lower_mark_eV": -6.1, "upper_mark_eV": -0.8}, "Cu 3d": {"electrons_per_atom": 9.7, "centre_eV": -2.28, "lower_mark_eV": -4.1, "upper_mark_eV": -0.9}}, "states_at_the_fermi_level_per_eV_per_atom": 0.92, "mean_states_per_eV_per_atom_in_ranges_from_the_fermi_level": {"−1.5 to 0 eV": 1.35, "−0.3 to 0 eV": 0.9, "0 to 0.3 eV": 0.95, "0 to 1.5 eV": 0.53}, "shares_at_the_fermi_level_percent": {"Pt 5d": 73, "Rh 4d": 10, "Cu 3d": 6, "the rest": 11}, "states_at_the_fermi_level_per_eV_per_atom_of_its_element": {"Rh 4d": 1.47, "Pt 5d": 0.9, "Cu 3d": 0.29}}, "structure": {"cell": {"a": 3.879, "c": 15.49}, "sites": [["Rh", "1a", 0, 0, 0], ["Pt", "1c", 0.5, 0.5, 0], ["Pt", "1d", 0.5, 0.5, 0.5], ["Pt", "2h", 0.5, 0.5, 0.2522], ["Pt", "4i", 0, 0.5, 0.1276], ["Pt", "4i", 0, 0.5, 0.3758], ["Cu", "1b", 0, 0, 0.5], ["Cu", "2g", 0, 0, 0.2519]], "relaxed_in": "r²SCAN", "starting_structure": "a calculated one from the Alexandria database"}, "ground_state": {"method": "r²SCAN", "program": "our DFT code", "energy_above_hull_meV_per_atom": 5, "magnetic_order": "ferromagnetic", "kind_of_order_is_decided_in_this_method": false}, "notes_on_the_results": {"notes": ["Within 1.5 eV of the Fermi level the density of states, per eV and atom and averaged over about 0.1 eV, is highest (2.03) at −0.85 eV. Within 1.5 eV of the Fermi level it is lowest (0.22) at the upper end of that range.", "The remaining notes are on the crystal's structure and ground state.", "The magnetic order is undecided, since the lowest states are too close to rank with confidence."]}, "run_times": {"this_property": ["Our DFT code, r²SCAN single point with density of states (16 atoms, 243 k-points, 1,445-point k-mesh for the density of states, spin-polarised): 2.5 min on 16 vCPUs (Intel Xeon)."]}}